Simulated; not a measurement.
{"formula": "LaCoSb2", "space_group": "P4/nmm", "property": "surface energy and work function", "of": {"face": "(0 0 1)", "terminations": ["2 Sb, with La at 2.63 Å beneath it as cut", "La, with Sb at 1.14 Å beneath it as cut"]}, "method": {"name": "r²SCAN on a slab", "program": "dft", "known_error": "In our r²SCAN tests on four faces of Fe and Ni, work functions were 0.25 to 1.0 eV too low, and Fe's mean surface energy matched measurement; other magnets' are untested."}, "notes": ["The slab was started in the crystal's magnetic order, and no other was tried at the face.", "The surface stress is rough: in our test on one face of a metal, it went from 0.8 to 1.9 N/m with the mesh and the thickness.", "The moments are sizes, for each element's outermost atoms, however deep those lie. Each is within a sphere whose radius is about 0.4 of its atom's shortest bond, so a change in that bond at the face changes the value by that alone.", "The cut breaks 20.4 La–Sb (3.43 to 3.45 Å) bonds per nm², for the two new faces together.", "The slab's two sides differ, so its energy and stress are their means, and any pair of numbers is in the order of the terminations.", "The slab is bare and stoichiometric. A learned potential (PET-OMat) chose its cut and starting positions, from which r²SCAN relaxed it, with its middle held. A reconstruction may have been missed, and no other thickness was tried.", "The values leave out spin–orbit coupling.", "The remaining notes are on the crystal's structure and ground state.", "r²SCAN puts the magnetic metals Cr, Fe and Co too low in energy beside many of their compounds, so one that has been made can seem unstable, most of all where that element is among its competing phases.", "r²SCAN can give a metal moments that are too large, or that the real one lacks, and can choose the wrong order."], "caution": "The crystal's structure or ground state is in some doubt; see the notes after the results.", "values": {"mean_surface_energy_J_per_m2": 0.87, "work_function_eV": [5.08, 2.29], "mean_tensile_surface_stress_averaged_over_directions_N_per_m": -0.2, "outer_atoms_move_out_from_slab_middle_A": [{"Sb": 0.01}, {"La": -0.34}], "moment_within_spheres_of_topmost_atoms_μB": [{"Co": 1.48}, {"Co": 1.44}], "their_moment_within_spheres_in_the_crystal_μB": [{"Co": 1.46}, {"Co": 1.46}]}, "structure": {"origin_choice": 2, "cell": {"a": 4.429, "c": 10.108}, "sites": [["La", "2c", 0.25, 0.25, 0.2398], ["Co", "2a", 0.75, 0.25, 0], ["Sb", "2b", 0.75, 0.25, 0.5], ["Sb", "2c", 0.25, 0.25, 0.8726]], "relaxed_in": "r²SCAN", "starting_structure": "a calculated one from the Materials Project", "slab": {"atoms": 64, "thickness_A": 20.2, "surface_cell": {"a": 6.28, "b": 12.49, "gamma": 90.0}}}, "ground_state": {"method": "r²SCAN", "program": "dft", "energy_above_hull_meV_per_atom": 85, "magnetic_order": "antiferromagnetic"}, "notes_on_the_results": {"notes": ["The remaining notes are on the crystal's structure and ground state.", "In its magnetic order, a distortion strains the crystal by up to 0.3% and shifts atoms by up to 0.05 Å, which is averaged out in the structure that is given."]}, "run_times": {"this_property": ["The learned potential PET-OMat, first guess at the structure, which DFT may not use (32 atoms): 8 s on 4 vCPUs (AMD EPYC).", "The learned potential PET-OMat, screening and relaxations of candidate slabs, 3 runs (at most 96 atoms): from 44 s (1 face) to 1.9 min (5 faces) on 16 vCPUs, summing to 4.0 min.", "r²SCAN relaxation in a fixed cell, 2 runs (96 atoms, 12 k-points, spin-polarised, cell with vacuum): 6.4 min (7 steps) and 8.2 min (9 steps) on 32 vCPUs (AMD EPYC).", "r²SCAN relaxation in a fixed cell (64 atoms, 18 k-points, spin-polarised, cell with vacuum, 6 steps): 3.3 min on 16 vCPUs (AMD EPYC).", "r²SCAN single point, 5 runs (spin-polarised): from 2.4 min (32 atoms, 315 k-points) to 15 min (96 atoms, 20 k-points, cell with vacuum) on 16 vCPUs (AMD EPYC), summing to 30 min.", "r²SCAN single point (96 atoms, 24 k-points, spin-polarised, cell with vacuum): 12 min on 32 vCPUs (Intel Xeon).", "Together these used 24 vCPU-hours.", "These runs were for 3 cuts of its faces together."]}}